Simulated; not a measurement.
{"formula": "Ta4Fe4Si7", "space_group": "I4/mmm", "property": "Bader charges", "method": {"name": "r²SCAN, with Bader's analysis of the density", "program": "our DFT code", "known_error": "In our tests on over 100 crystals, our DFT code's and VASP's mean charges of an element differed by 0.01 e in the median, and by about 0.3 e at most, in perchlorates, where our DFT code's match a calculation with all the electrons."}, "notes": ["Sites are numbered by element in the order of the structure's list, and are given only where an element's atoms differ by 0.05 e or more.", "A Bader charge is not an oxidation state: in a salt it's usually smaller, and in an alloy it also counts how the atoms share the space.", "Our own script averages the atoms' charges, and gives any maximum of the density on a bond between two like atoms of a non-metal or metalloid to those atoms.", "Electrons between the atoms, as in an electride, count as an atom's unless the density has a maximum there.", "The values leave out spin–orbit coupling.", "The remaining notes are on the crystal's structure and ground state.", "r²SCAN can give a metal moments that are too large, or that the real one lacks, and can choose the wrong order."], "structure": {"cell": {"a": 12.691, "c": 4.867}, "sites": [["Ta", "8h", 0.3665, 0.3665, 0], ["Ta", "8i", 0.1889, 0, 0], ["Fe", "16k", 0.1494, 0.6494, 0.25], ["Si", "4e", 0, 0, 0.2502], ["Si", "8h", 0.2074, 0.2074, 0], ["Si", "8i", 0.4067, 0, 0], ["Si", "8j", 0.2059, 0.5, 0]], "relaxed_in": "r²SCAN", "starting_structure": "a calculated one from the Materials Project"}, "values": {"mean_charges_e": {"Ta": 1.05, "Fe": -0.35, "Si": -0.4}, "charges_of_unlike_sites_e": {"Si1": -1.12, "Si2": -0.55, "Si3": 0.1, "Si4": -0.41}, "mean_basin_volumes_Å3": {"Ta": 14.1, "Fe": 11.2, "Si": 13.6}}, "ground_state": {"method": "r²SCAN", "program": "our DFT code", "energy_above_hull_meV_per_atom": 0, "magnetic_order": "antiferromagnetic"}, "run_times": {"this_property": ["Our DFT code, r²SCAN single point with Bader charges (30 atoms, 320 k-points, spin-polarised): 1.8 min on 16 vCPUs (AMD EPYC)."]}}